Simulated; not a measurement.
{"formula": "La3Mg3PtIn2", "space_group": "P-62m", "property": "orbital make-up of the electronic states", "method": {"name": "r²SCAN, with Löwdin's projections of the states", "program": "our DFT code", "known_error": "In our tests on 61 crystals, our DFT code and VASP agreed within 0.05 eV on a centre and 1 point on a share nine times in ten, but another choice of orbitals often changes a share by 10 to 60% of itself, and typically moves a centre by 0.1 eV, or by 0.3 for an early metal's d and 0.7 for a metal's p."}, "notes": ["Our DFT code projects the states on free atoms' orbitals, made orthogonal by Löwdin's method, and our own script averages over energy, so counts and shares are approximate.", "A shell's centre is the mean energy of the middle 80% of its filled states, over all its element's atoms, and its marks are the means around their 10% and 90% points. Its count includes its share of the bonds, so a formally empty shell has one too.", "Energies are from the Fermi level, and states are counted down to −12 eV, or −17 for La 5d, In 5s and In 5p. A shell may have gaps between its marks, so its centre is a mean and needn't be a level. Weight in a distant band can pull a mark far out, and the centre too.", "Densities of states are of both spins, and are converged to about 5%, except beside narrow peaks and in dips. Those at the Fermi level are averaged over about 0.1 eV, so beside a steep edge they take in its tail.", "The rest of the states lies in shells that aren't named, such as most elements' outer s, or in no orbital, as between the atoms. Most metals' empty p shells aren't projected on, so their neighbours' counts and shares take in part of that weight.", "The d shell of La is wide enough to take in part of the neighbours' states, so its weight in the filled states and at the Fermi level can be too high.", "The f shell of La is empty in the free atom, so its count is mixed in from other states, and its weight in the filled states and at the Fermi level depends much on the projection.", "These states are calculated without spin–orbit coupling, which would split In 5p and Pt 5d."], "values": {"filled_shells": {"La 5d": {"electrons_per_atom": 2.3, "centre_eV": -1.51, "lower_mark_eV": -4.6, "upper_mark_eV": -0.1}, "La 4f": {"electrons_per_atom": 0.1, "centre_eV": -1.25, "lower_mark_eV": -3.6, "upper_mark_eV": -0.1}, "Pt 5d": {"electrons_per_atom": 9.1, "centre_eV": -3.23, "lower_mark_eV": -3.6, "upper_mark_eV": -2.4}, "In 5s": {"electrons_per_atom": 1.3, "centre_eV": -5.24, "lower_mark_eV": -6.1, "upper_mark_eV": -3.1}, "In 5p": {"electrons_per_atom": 2.7, "centre_eV": -1.13, "lower_mark_eV": -2.9, "upper_mark_eV": -0.2}}, "states_at_the_fermi_level_per_eV_per_atom": 0.97, "mean_states_per_eV_per_atom_in_ranges_from_the_fermi_level": {"−1.5 to 0 eV": 0.72, "−0.3 to 0 eV": 1.12, "0 to 0.3 eV": 0.64, "0 to 1.5 eV": 0.6}, "shares_at_the_fermi_level_percent": {"La 5d": 54, "In 5p": 23, "La 4f": 3, "Pt 5d": 2, "the rest": 18}, "states_at_the_fermi_level_per_eV_per_atom_of_its_element": {"La 5d": 1.56, "La 4f": 0.089, "Pt 5d": 0.14, "In 5s": 0.02, "In 5p": 1.01}}, "structure": {"cell": {"a": 7.667, "c": 4.789}, "sites": [["La", "3f", 0.3931, 0, 0], ["Mg", "3g", 0.7734, 0, 0.5], ["Pt", "1a", 0, 0, 0], ["In", "2d", "1/3", "2/3", 0.5]], "relaxed_in": "r²SCAN", "starting_structure": "a calculated one from the Open Quantum Materials Database"}, "ground_state": {"method": "r²SCAN", "program": "our DFT code", "energy_above_hull_meV_per_atom": 36, "magnetic_order": "none"}, "notes_on_the_results": {"notes": ["Within 1.5 eV of the Fermi level the density of states, per eV and atom and averaged over about 0.1 eV, is highest (1.16) at −0.15 eV. It stays above half of that from −0.83 to +0.18 eV. Within 1.5 eV of the Fermi level it is lowest (0.33) at +0.80 eV."]}, "run_times": {"this_property": ["Our DFT code, r²SCAN single point with density of states (9 atoms, 288 k-points, 1,400-point k-mesh for the density of states): 28 s on 16 vCPUs (AMD EPYC)."]}}